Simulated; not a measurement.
{"formula": "Ni3VTe2S2", "space_group": "Cmm2", "property": "plasma frequency and Fermi velocity", "method": {"name": "r²SCAN", "program": "The DFT code and BoltzTraP2 26.3.1", "known_error": "In our tests on 28 metals, its plasma frequencies missed the measured ones by 13% in the median and were mostly too high, most of all in the magnets Fe and FeSn, at 1.7 and 2.6 times the measured."}, "notes": ["BoltzTraP2 interpolated the bands from 215 irreducible k-points. The sums over the Fermi surface are at 300 K, without spin–orbit coupling. The plasma frequency is Drude's, unscreened. All electrons are taken to have one mean free path λ, which isn't calculated. Correlations that make electrons heavier are left out.", "These are the figures of the magnetic order that is given, and can change much with that order.", "The remaining notes are on the crystal's structure and ground state.", "Without a U, r²SCAN can turn an insulating sulfide or selenide with moments into a metal, as r²SCAN did GaV₄S₈ in our tests, though most such metals had no gap in HSE06 either."], "caution": "The crystal's structure or ground state is in some doubt; see the notes after the results.", "structure": {"cell": {"a": 7.646, "b": 7.784, "c": 5.462}, "sites": [["Ni", "2a", 0, 0, 0], ["Ni", "4c", 0.25, 0.25, 0.444], ["V", "2a", 0, 0, 0.4819], ["Te", "4e", 0, 0.2685, 0.7445], ["S", "4d", 0.2317, 0, 0.2456]], "relaxed_in": "r²SCAN", "starting_structure": "a calculated one from the Open Quantum Materials Database"}, "values": {"plasma_frequency_eV": 2.23, "rms_fermi_velocity_1e5_m_per_s": 2.45, "resistivity_times_mean_free_path_1e-16_ohm_m2": 26.2, "lowest_plasma_frequency_eV": 1.89, "highest_plasma_frequency_eV": 2.68, "resistivity_times_mean_free_path_along_best_axis_1e-16_ohm_m2": 16.9, "resistivity_times_mean_free_path_along_worst_axis_1e-16_ohm_m2": 39.4, "spin_polarisation_of_current_percent": 6}, "ground_state": {"method": "r²SCAN", "program": "dft", "energy_above_hull_meV_per_atom": 86, "magnetic_order": "ferromagnetic", "kind_of_order_is_decided_in_this_method": false}, "notes_on_the_results": {"notes": ["The plasma frequency is 2.68 eV along a, 2.04 along b and 1.89 along c, with a root mean square of 2.23.", "The resistivity times λ is 16.9 × 10⁻¹⁶ Ω m² along a, 33.1 along b and 39.4 along c, with a harmonic mean of 26.2.", "The mean plasma frequency is 1.62 eV for the majority spin and 1.53 eV for the minority spin, which add in squares. In these sums the two spins have 0.30 and 0.35 states per eV and atom, with root-mean-square velocities of 2.63 and 2.28 × 10⁵ m/s. With one relaxation time, the current's spin polarisation is 6%, in favour of the majority spin.", "The remaining notes are on the crystal's structure and ground state.", "The magnetic order is undecided, since the lowest states are too close to rank with confidence. DFT often gives a metal weak moments that the real one lacks, so this one's may not be real."]}, "run_times": {"this_property": ["r²SCAN single point with band energies, 3 runs (8 atoms, 600 k-points, spin-polarised): from 28 s (bands at 88 k-points) to 49 s (bands at 320 k-points) on 16 vCPUs (AMD EPYC), summing to 1.8 min.", "BoltzTraP2, band interpolation and Boltzmann transport, 2 runs (8 atoms): 4 s (7 bands, 88 irreducible k-points) and 4 s (8 bands, 215 irreducible k-points) on 4 vCPUs (AMD EPYC).", "Together these used 29 vCPU-minutes."]}}